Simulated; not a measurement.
{"material": "amorphous Sn₄₄In₂₉Ga₂₇ oxide", "family": "amorphous oxide semiconductors", "design": {"base": "Sn", "second": "In", "second_percent": 29, "third": "Ga", "third_percent": 27, "fourth": null, "fourth_percent": 0}, "nominal_atomic_percent": {"Ga": 9.93, "In": 10.66, "O": 63.24, "Sn": 16.18}, "method": "One cell of this glass, which learned potentials quenched from the melt and DFT then relaxed. One cell's values scatter about the glass's. Springs kept the hot anions from pairing. So fast a quench leaves more disorder than a real glass has, and the composition may really crystallise or unmix. VASP then calculated the cells in r²SCAN+rVV10 at one k-point, without spin. A cell counts as relaxed if no force is over 0.15 eV/Å. A learned potential proposes how the ions follow a strain or a field, and directions in which it slides are pinned. That can leave one cell's modulus a fifth too high. The moduli are Voigt's averages, an upper bound. Neighbours are counted within 1.32 times the cation's usual distance to its three nearest anions, and their means are over the cations. The mean bond length averages each kind of bond's median. The formation energy is from the elements' crystals and molecules, whose runs had their own cutoff and k-meshes, with no correction. The electrons' responses are plain r²SCAN's. The spectrum is of independent electrons on a finer mesh, with the empty bands raised by HSE06's shift. Tauc's line is fitted where α is 30,000 to 200,000 per cm, and no gap is given where it ends well below the cells' lowest transitions. The index is at 633 nm, from ε∞ in a finite field, with that spectrum's dispersion.", "check_against_measurements": {"summary": "Against measurements on dense films and bulk glasses of oxides and oxynitrides, this method's mean error, and its root-mean-square error in a change, were: density 1% low and 5% (45 cases); Young's modulus 18% low and 21% (29 cases); index 1% high and 3% (34 cases); dielectric constant κ 3% low and 37% (76 cases); Tauc gap 13% low and 23% (31 cases, and 1 with no value). Over amorphous materials of all sorts, they were 1% high and 2% for 50 bond lengths, and 1% high and 13% for 53 coordination numbers. No formation energy or thermal conductivity was compared.", "properties": {"density": {"bar": "met", "least_change_taken_as_resolved": "12%"}, "Young's modulus": {"bar": "missed, with an error in a change of 21% (23% among films), against a bar of 11% and 64% for predicting no change", "least_change_taken_as_resolved": "26%"}, "refractive index": {"bar": "missed, with an error in a change of 4.1% among films, against a bar of 3.5% and 19% for predicting no change", "least_change_taken_as_resolved": "7%"}, "dielectric constant κ": {"bar": "missed, with an error in a change of 37% (45% among films), against a bar of 15% and 90% for predicting no change", "least_change_taken_as_resolved": "57%"}, "mean bond length": {"bar": "missed, with an error in a change of 2.7% among films, against a bar of 2% and 22% for predicting no change", "least_change_taken_as_resolved": "4%"}, "mean coordination number": {"bar": "missed, with an error in a change of 13% (15% among films), against a bar of 10% and 69% for predicting no change", "least_change_taken_as_resolved": "17%"}}}, "atoms_in_the_cell": {"Ga": 10, "In": 10, "O": 62, "Sn": 16}, "density_g_per_cm3": 6.338, "youngs_modulus_gpa": 119.744, "mean_coordination": 5.556, "mean_bond_length_angstrom": 2.054, "formation_energy_ev_per_atom": -1.822, "bulk_modulus_gpa": 112.735, "shear_modulus_gpa": 45.256, "failures": [], "structure_from_the_learned_potential": {"cubic_cell_side_angstrom": 10.775, "positions_angstrom": {"Ga": [[9.572, 2.183, 2.166], [1.654, 9.9, 7.037], [1.211, 6.037, 10.507], [3.521, 3.796, 5.77], [6.768, 2.22, 8.305], [4.019, 9.807, 4.895], [4.088, 1.53, 3.154], [6.572, 3.16, 0.038], [10.428, 8.428, 8.947], [9.18, 2.352, 9.959]], "In": [[2.042, 7.23, 4.431], [9.285, 7.101, 6.322], [6.871, 1.647, 4.835], [5.631, 4.143, 3.183], [9.769, 0.943, 7.151], [9.034, 9.916, 4.231], [3.981, 1.116, 8.739], [10.706, 4.253, 4.853], [9.141, 5.119, 1.603], [6.713, 9.672, 6.636]], "O": [[5.187, 8.396, 7.267], [10.228, 1.476, 0.466], [4.75, 10.537, 2.371], [5.932, 0.433, 8.12], [7.463, 8.897, 8.583], [4.499, 2.865, 4.502], [0.85, 3.646, 1.134], [10.215, 2.188, 5.392], [3.475, 6.696, 7.922], [7.309, 3.616, 4.22], [3.228, 7.806, 0.019], [2.441, 8.561, 2.815], [10.031, 9.027, 2.53], [2.704, 5.372, 0.606], [6.953, 6.283, 7.184], [2.972, 9.97, 8.365], [7.491, 9.487, 0.751], [8.326, 0.928, 8.905], [1.159, 4.301, 6.623], [8.394, 3.238, 0.943], [8.006, 8.331, 5.357], [7.754, 3.487, 9.336], [8.219, 0.226, 5.89], [0.589, 7.084, 6.072], [1.928, 3.249, 4.348], [3.092, 5.79, 5.574], [6.211, 5.986, 4.581], [8.055, 6.523, 0.063], [2.218, 1.826, 9.679], [4.843, 8.119, 4.646], [2.888, 0.415, 4.106], [9.789, 3.788, 3.054], [3.151, 2.488, 1.859], [1.049, 5.661, 3.493], [5.941, 1.857, 2.837], [5.308, 2.654, 9.419], [1.321, 4.803, 9.086], [5.454, 6.849, 9.779], [7.098, 9.548, 3.4], [5.857, 4.537, 1.066], [8.235, 6.916, 2.587], [6.737, 1.21, 0.307], [9.991, 9.183, 10.482], [1.171, 7.357, 9.074], [3.973, 5.338, 2.769], [5.15, 4.612, 6.493], [9.336, 7.013, 8.369], [8.461, 0.93, 3.026], [9.084, 5.15, 5.805], [2.123, 10.536, 1.043], [10.357, 2.464, 8.491], [10.581, 6.467, 0.85], [0.588, 1.239, 2.707], [1.317, 0.962, 6.782], [2.594, 8.951, 5.754], [0.344, 10.214, 4.593], [10.654, 9.639, 7.554], [4.91, 9.826, 10.251], [5.446, 0.083, 5.388], [5.247, 7.701, 1.856], [3.259, 2.707, 7.305], [7.275, 2.699, 6.651]], "Sn": [[3.818, 9.222, 1.272], [6.785, 0.19, 2.03], [1.161, 1.389, 4.766], [2.212, 4.352, 2.435], [4.556, 6.119, 0.768], [1.0, 9.958, 2.638], [6.945, 10.395, 9.79], [1.457, 2.972, 8.161], [4.073, 8.334, 8.988], [1.627, 6.081, 7.488], [1.5, 1.771, 0.776], [9.069, 8.058, 1.018], [6.534, 7.651, 3.504], [7.374, 6.898, 9.041], [7.164, 4.599, 5.964], [4.857, 6.632, 6.271]]}}, "structure_relaxed_by_dft": {"cubic_cell_side_angstrom": 10.746, "positions_angstrom": {"Ga": [[9.537, 2.17, 2.16], [1.627, 9.869, 7.006], [1.227, 6.036, 10.472], [3.508, 3.784, 5.755], [6.738, 2.224, 8.282], [4.006, 9.78, 4.863], [4.074, 1.53, 3.137], [6.541, 3.16, 0.037], [10.397, 8.418, 8.929], [9.15, 2.383, 9.937]], "In": [[2.066, 7.192, 4.407], [9.265, 7.098, 6.321], [6.882, 1.635, 4.803], [5.618, 4.152, 3.185], [9.712, 0.962, 7.138], [9.015, 9.88, 4.231], [3.959, 1.108, 8.708], [10.674, 4.253, 4.835], [9.137, 5.112, 1.598], [6.682, 9.646, 6.618]], "O": [[5.166, 8.376, 7.255], [10.194, 1.447, 0.454], [4.732, 10.5, 2.384], [5.907, 0.421, 8.097], [7.459, 8.854, 8.57], [4.492, 2.855, 4.487], [0.824, 3.648, 1.094], [10.156, 2.184, 5.375], [3.479, 6.652, 7.908], [7.308, 3.603, 4.203], [3.198, 7.771, 0.028], [2.458, 8.542, 2.817], [10.026, 9.012, 2.536], [2.725, 5.315, 0.566], [6.943, 6.265, 7.172], [2.941, 9.939, 8.351], [7.479, 9.46, 0.751], [8.299, 0.943, 8.885], [1.167, 4.284, 6.595], [8.378, 3.234, 0.923], [7.961, 8.287, 5.335], [7.716, 3.532, 9.292], [8.193, 0.208, 5.88], [0.592, 7.057, 6.039], [1.923, 3.244, 4.327], [3.101, 5.76, 5.563], [6.198, 5.953, 4.565], [8.036, 6.5, 0.09], [2.197, 1.813, 9.651], [4.836, 8.087, 4.639], [2.851, 0.407, 4.08], [9.771, 3.781, 3.041], [3.121, 2.48, 1.84], [1.039, 5.654, 3.466], [5.928, 1.87, 2.798], [5.266, 2.648, 9.402], [1.324, 4.791, 9.056], [5.44, 6.822, 9.758], [7.08, 9.529, 3.394], [5.851, 4.544, 1.073], [8.234, 6.904, 2.604], [6.724, 1.206, 0.299], [9.983, 9.182, 10.472], [1.194, 7.364, 9.032], [3.943, 5.34, 2.776], [5.157, 4.578, 6.494], [9.33, 6.964, 8.37], [8.431, 0.926, 3.032], [9.072, 5.138, 5.814], [2.117, 10.507, 1.042], [10.31, 2.501, 8.458], [10.569, 6.474, 0.845], [0.571, 1.241, 2.71], [1.305, 0.974, 6.779], [2.59, 8.913, 5.739], [0.351, 10.186, 4.612], [10.585, 9.607, 7.508], [4.893, 9.79, 10.232], [5.427, 0.097, 5.359], [5.244, 7.682, 1.855], [3.251, 2.684, 7.281], [7.294, 2.674, 6.63]], "Sn": [[3.805, 9.2, 1.261], [6.762, 0.19, 2.022], [1.143, 1.4, 4.766], [2.194, 4.34, 2.406], [4.549, 6.108, 0.769], [1.022, 9.944, 2.663], [6.931, 10.363, 9.76], [1.448, 2.964, 8.139], [4.042, 8.308, 8.963], [1.626, 6.065, 7.46], [1.474, 1.76, 0.768], [9.057, 8.05, 1.03], [6.531, 7.629, 3.506], [7.364, 6.853, 9.035], [7.162, 4.575, 5.954], [4.866, 6.603, 6.266]]}}, "run_times": ["melt and quench on the learned potential PET-MAD-S 1.6 (with VASP's single points, to correct its pressure), 6 runs (98 to 103 atoms): 2,823 to 6,507 s each on 16 vCPUs (AMD EPYC, Intel Xeon).", "r²SCAN+rVV10 relaxation in VASP, 6 runs (98 to 103 atoms): 1,007 to 9,250 s each on 16 vCPUs (AMD EPYC).", "r²SCAN response to a field in VASP, 4 runs (98 atoms): 1,563 to 3,898 s each on 16 vCPUs (AMD EPYC, Intel Xeon).", "r²SCAN+rVV10 force constants in VASP, 4 runs (98 atoms): 1,364 to 2,422 s each on 16 vCPUs (AMD EPYC).", "r²SCAN+rVV10 elastic constants in VASP, 6 runs (98 to 103 atoms): 1,935 to 3,957 s each on 16 vCPUs (AMD EPYC).", "HSE06 levels in VASP, 4 runs (98 atoms): 235 to 472 s each on 16 vCPUs (AMD EPYC).", "r²SCAN optical spectrum in VASP, 4 runs (98 atoms): 1,907 to 2,450 s each on 16 vCPUs (AMD EPYC)."]}